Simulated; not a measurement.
{"formula": "V12Rh3Ga", "space_group": "Pmmm", "property": "relaxed structure and formation energy", "method": {"name": "r²SCAN", "program": "dft", "known_error": "On alloys and other crystals with few anions or none in our tests, it missed measured formation enthalpies by 0.05 eV per atom and volumes by 1.5% on average. Its competing phases and elements may have used any of our builds. Put on one zero, their energies agreed within 0.13 meV per atom in nine of ten, but about one magnetic run in fifty ended in another state."}, "notes": ["A learned potential took the relaxation's first steps, and DFT finished it. No distortion of lower symmetry was looked for, except any that an order of spins or orbitals brings, so the crystal may be unstable against one.", "The hull is built from a list of measured and predicted phases of these elements, in the same method. Most of those were relaxed by a learned potential and then loosely by DFT, which in a few left the potential's cell as it was.", "In our tests the cohesive energies of 22 transition metals missed by 0.4 eV per atom on average, and a compound carries its elements' errors in proportion.", "The states at the Fermi level are averaged over about 0.1 eV.", "A label such as V1 counts that element's sites, in the structure's order.", "The formation energy is relative to bcc V, fcc Rh and α-Ga.", "Our list of phases has no other structure of this formula, so none was compared."], "structure": {"cell": {"a": 4.735, "b": 4.745, "c": 9.516}, "sites": [["V", "2i", 0.2507, 0, 0], ["V", "2j", 0.2476, 0, 0.5], ["V", "2r", 0, 0.5, 0.1212], ["V", "2r", 0, 0.5, 0.3704], ["V", "4v", 0.5, 0.2497, 0.251], ["Rh", "1f", 0.5, 0.5, 0], ["Rh", "2q", 0, 0, 0.2478], ["Ga", "1h", 0.5, 0.5, 0.5]], "relaxed_in": "r²SCAN", "before_relaxation": {"source": "a guess, made by putting other elements into another crystal's structure, and relaxing or resizing it with learned potentials", "space_group": "Pmmm", "cell": {"a": 4.748, "b": 4.752, "c": 9.504}, "sites": [["V", "2i", 0.25, 0, 0], ["V", "2j", 0.2483, 0, 0.5], ["V", "2r", 0, 0.5, 0.1244], ["V", "2r", 0, 0.5, 0.374], ["V", "4v", 0.5, 0.2496, 0.2493], ["Rh", "1f", 0.5, 0.5, 0], ["Rh", "2q", 0, 0, 0.2499], ["Ga", "1h", 0.5, 0.5, 0.5]]}}, "values": {"formation_energy_eV_per_atom": -0.338, "energy_above_hull_meV_per_atom": 5, "cohesive_energy_eV_per_atom": 5.04, "band_gap_eV": 0.0, "states_at_fermi_level_per_eV_per_atom": 0.7, "unenhanced_sommerfeld_coefficient_mJ_per_K2_per_mol_of_atoms": 1.64, "density_g_per_cm3": 7.69, "volume_Å3_per_atom": 13.36, "magnetic_order": "none", "dimensions_of_bonding": 3, "is_polar": false, "nearest_neighbours_Å": {"V–V": 2.31, "V–Rh": 2.63, "V–Ga": 2.65}, "neighbours": {"V1 and V3": "10 V (2 at 2.31 to 2.37 and 8 at 2.89 to 2.92 Å) and 4 Rh at 2.63 to 2.66 Å", "V2 and V4": "10 V (2 at 2.35 to 2.47 and 8 at 2.88 to 2.92 Å), 2 Ga at 2.66 to 2.67 Å and 2 Rh at 2.64 to 2.67 Å", "V5": "10 V (2 at 2.37 to 2.38 and 8 at 2.88 to 2.92 Å), 3 Rh (2 at 2.65 and 1 at 2.67 Å) and 1 Ga at 2.65 Å", "Rh1 and Rh2": "12 V at 2.63 to 2.67 Å [icosahedron]", "Ga": "12 V (4 at 2.65, 4 at 2.66 and 4 at 2.67 Å) [icosahedron]"}, "lowest_mixture_of_other_formulas": [{"formula": "V3Rh", "space_group": "Pm-3n", "share_of_atoms": 0.75, "formation_energy_eV_per_atom": -0.365, "structure_is_from": "the Materials Project"}, {"formula": "V3Ga", "space_group": "Fm-3m", "share_of_atoms": 0.25, "formation_energy_eV_per_atom": -0.278, "structure_is_from": "our own calculations"}], "energy_above_that_mixture_meV_per_atom": 5}, "notes_on_the_results": {"notes": ["The relaxed crystal is itself among the listed phases, one built by analogy with a form of V₁₂GaSn₃.", "No lower state came from starting with parallel or opposed spins."]}, "run_times": {"relaxation_and_ground_state": ["The learned potential PET-OMat, first guess at the structure, which DFT may not use (16 atoms): 7 s on 4 vCPUs (Intel Xeon).", "r²SCAN single point, 3 runs (16 atoms): from 21 s (48 k-points, spin-polarised) to 29 s (144 k-points, light settings) on 4 vCPUs (Intel Xeon), summing to 78 s.", "r²SCAN single point, 18 runs: from 12 s to 65 s (both of those: 16 atoms, 144 k-points, spin-polarised, light settings) on 16 vCPUs (Intel Xeon), summing to 7.5 min.", "r²SCAN relaxation (16 atoms, 180 k-points, 5 steps): 10 s on 16 vCPUs (AMD EPYC).", "r²SCAN single point with band energies (16 atoms, 196 k-points, bands at 207 k-points): 23 s on 16 vCPUs (Intel Xeon).", "Together these used 2.2 vCPU-hours."]}}